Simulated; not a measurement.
{"formula": "CdSe", "space_group": "P6_3mc", "property": "point defect", "of": {"defect": "F on Se's site"}, "method": {"name": "HSE06 supercell at one k-point, with the atoms relaxed from where r²SCAN+rVV10 left them after a search in PBEsol, and corrected for its size, with r²SCAN+rVV10's changes of energy in a larger supercell of 96 atoms", "program": "VASP 6.6.1, with our DFT code for the band gap and the permittivities, and pydefect 0.10.1 for the correction", "known_error": "Twenty donors' levels were 0.13 eV from measured ones on average, but the eight deeper than 0.1 eV were 0.3 off and the worst 1.2; those tests had no larger supercell and no relaxation in the hybrid."}, "notes": ["Charges from +1 to −1 were calculated, in a supercell of 48 atoms whose images lie 11.1 Å apart. There, at one mean-value k-point, away from Γ, VASP relaxed ten defect structures with PBEsol, and then, with r²SCAN+rVV10, the best at each charge that the defect held. A relaxation stops, often at its first step in the second functional, once it is predicted to gain under 4 meV more in the first or 8 meV in the second, and that gain is counted. One that runs out of steps may have up to 50 meV left. The size correction (after Kumagai and Oba) uses a static permittivity of 9.4 to 9.9 by axis.", "A DX centre isn't ruled out, since the search has missed that deep state of charge −1 in other such donors. Only the nearest neighbours are listed, so longer bonds may be left out.", "A shallow level's depth isn't the hybrid's own, since the model takes its mass and permittivity from the study in r²SCAN."], "caution": "The crystal's structure or ground state is in some doubt; see the notes after the results.", "values": {"host_band_gap_eV": 1.58, "stable_charges": [1, 0], "transition_levels": [{"charges": "+1/0", "above_valence_band_eV": 1.57, "below_conduction_band_eV": 0.02, "kind": "shallow donor"}]}, "structure": {"cell": {"a": 4.317, "c": 7.042}, "sites": [["Cd", "2b", "1/3", "2/3", 0], ["Se", "2b", "1/3", "2/3", 0.3757]], "relaxed_in": "r²SCAN+rVV10", "starting_structure": "a measured one from the Crystallography Open Database"}, "ground_state": {"method": "r²SCAN+rVV10", "program": "our DFT code", "energy_above_hull_meV_per_atom": 0, "magnetic_order": "none"}, "notes_on_the_results": {"notes": ["VASP then relaxed the perfect cell and three of the defect's structures in HSE06, on the same lattice but without dispersion forces. The perfect cell's atoms hardly moved. The valence-band top is the perfect cell's highest level, moved by r²SCAN's step from its k-point to the true top, and the gap of 1.6 eV is HSE06's by our DFT code.", "With r²SCAN+rVV10, VASP also relaxed the states that are stable or nearly so in a larger supercell, of 96 atoms whose images lie 14.1 Å apart, and corrected them likewise. That changed their energies by −0.01 eV at +1 and −0.04 eV at −1. HSE06 wasn't run in that cell, and its energies at those charges are given the same changes.", "As the Fermi level rises through the gap, the defect's charge goes from +1 to 0. (+1/0) is shallow: no deeper state of its electron was found, and a hydrogen-like model with a calculated band mass of 0.11 free-electron masses binds it by roughly 0.017 eV. No negative state was found to be stable in the gap (though the crossing (+1/−1) lies only 0.27 eV inside the conduction band).", "Counting from the valence-band top, the study from r²SCAN+rVV10's energies, in the same gap, has (+1/0) shallow, about 0.017 eV from the conduction-band bottom by a hydrogen-like model.", "At a charge of +1, it has 3 Cd at 2.35 to 2.41 Å, where Se had 4 Cd at 2.64 Å, and lies 0.6 Å off the site.", "At a charge of −1 it can rearrange, but the best such structure that was found misses being stable by 0.55 eV where it comes nearest: it has 3 Cd at 2.22 to 2.77 Å, where Se had 4 Cd at 2.64 Å, and lies 1.1 Å off the site, and 2 Cd atoms have moved 0.7 to 0.8 Å towards the defect's site.", "The defect's own relaxation in HSE06 gained 0.00 eV at +1, 0.00 eV at 0 and 0.01 eV at −1.", "The remaining notes are on the crystal's structure and ground state.", "At its size, the gap in r²SCAN+rVV10 is typically 20 to 40% too narrow, by our tests, and can be under half the real one."]}, "run_times": {"this_property": ["Our DFT code, r²SCAN single point, 2 runs (4 atoms): 6 s (108 k-points) and 7 s (486 k-points) on 4 vCPUs (AMD EPYC).", "Our DFT code, r²SCAN single point with band energies, 3 runs (4 atoms): from 5 s (108 k-points, bands at 3 k-points) to 8 s (108 k-points, bands at 64 k-points) on 4 vCPUs (AMD EPYC), summing to 20 s.", "Our DFT code, HSE06 single point (4 atoms, 196 k-points): 13 s on 16 vCPUs (AMD EPYC).", "Our DFT code, r²SCAN DFPT Γ-point phonons, permittivity and Born charges with their ground state (4 atoms, 245 k-points, 700-point k-mesh for the density and further k-points of its own for the field's response): 83 s on 4 vCPUs (AMD EPYC).", "pydefect, finite-size charge corrections, 13 runs: 2 to 3 s each on 4 vCPUs, summing to 31 s.", "Its runs, timed or not, include those on the perfect crystal, and the semilocal search for the defect's structures."]}}